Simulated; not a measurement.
{"material": "amorphous Ta₀.₆Ti₀.₄O₁.₆₇N₀.₄₂ on GaN", "family": "amorphous insulators on GaN and silicon carbide", "design": {"channel": "GaN", "host": "Ta", "guest": "Ti", "share": 0.4, "nitrogen": 0.2}, "what": "one periodic stack of amorphous Ta₀.₆Ti₀.₄O₁.₆₇N₀.₄₂ and GaN(0001), with two interfaces", "formula": "Ga120Ta21Ti14H18N137O64", "method": "Quenched from the melt with the learned potential PET-MAD, and partly relaxed in r²SCAN with the channel's inner planes held. The barriers use this stack's line-up, HSE06 edges for the channel, and dielectric-dependent PBE0 edges for the vibrating glass. The channel is two mirrored halves, whose backs are capped with hydrogen and face each other across a gap.", "check_against_measurements": {"summary": "Barriers for holes were compared with 18 photoemission values from three groups, mostly of simple oxides on GaN. A change of insulator within one group's values was 0.63 eV off, against 1.03 eV for predicting no change, but among the metal oxides alone it was hardly better than predicting no change. Barriers for electrons failed the same check (1.6 eV off, no better than no change), and oxynitrides, the interface's own dipole and the other properties are unchecked.", "properties": {"barrier for holes": {"bar": "missed, with an error in a change of 0.63 eV, where 0.5 was allowed and predicting no change gives 1.03", "least_change_taken_as_resolved": "0.65 eV"}}, "failed": {"barrier for electrons": "an error in a change of 1.63 eV, against a bar of 0.50 and 1.60 for predicting no change"}}, "known_limit": "Against 12 measured cases on GaN and SiC, ten of this method's conduction edges were within about 0.8 eV, as often high as low. MgO's was about 3 eV too low, and that of an oxide of Al and Ti 1.5 eV too high. So a change in the barrier for electrons between insulators was no better than predicting none.", "caveats": ["By our own rule, a cell is partly crystallised if its cations' strongest Bragg peak is over half a perfect crystal's. Glassy ones have 0.15 to 0.4 of it, and some lie between.", "The hybrid's gaps of these glasses can miss those of real films by about 2 eV either way. Silica's is 9.9 eV against a measured 8.9 (Afanas'ev and Stesmans, 2000), and MgO's barriers on GaN are 2.3 eV for holes and 0.1 for electrons, against a measured 1.2 and 2.8 (Supardan and colleagues, 2019)."], "against_photoemission": "This very pair wasn't compared. In the check's Ta₂O₅ on GaN, the insulator's conduction edge over the channel's valence edge is 0.78 eV above one group's measured value, and the barrier for holes is 0.44 eV above one group's measured value. Nitrogen moves the valence edge, and this design may miss by another amount.", "quench_ps": 13.8, "partly_crystallised": false, "strongest_bragg_peak_of_the_cations": 0.189, "barriers_ev": {"electrons": 0.624, "holes": 0.32}, "r2scan_gap_at_one_k_point_ev": 1.986, "largest_force_left_ev_angstrom": 0.054, "structure_from_learned_potential": {"lattice_angstrom": [[9.567, 5.524, 0.0], [-9.567, 5.524, 0.0], [0.0, 0.0, 46.939]], "sites_fractional": [["Ga", 0.0048, 0.5087, 0.5963], ["Ga", 0.1685, 0.8407, 0.5988], ["Ga", 0.0057, 0.0094, 0.5994], ["Ga", 0.165, 0.3353, 0.5979], ["Ga", 0.3354, 0.669, 0.5981], ["Ga", 0.3417, 0.174, 0.5965], ["Ga", 0.5031, 0.5006, 0.5981], ["Ga", 0.6754, 0.8378, 0.5952], ["Ga", 0.5, 0.999, 0.5968], ["Ga", 0.6761, 0.3383, 0.5993], ["Ga", 0.8375, 0.6727, 0.5972], ["Ga", 0.8303, 0.1666, 0.5972], ["N", 0.1728, 0.6755, 0.5842], ["N", 0.3357, 0.0035, 0.5836], ["N", 0.1738, 0.1752, 0.5838], ["N", 0.335, 0.5016, 0.5853], ["N", 0.5038, 0.8315, 0.5837], ["N", 0.5094, 0.3383, 0.584], ["N", 0.6679, 0.6654, 0.5838], ["N", 0.8412, 0.0082, 0.583], ["N", 0.6649, 0.1685, 0.5841], ["N", 0.837, 0.5044, 0.5837], ["N", 0.0017, 0.8406, 0.5844], ["N", 0.9983, 0.3365, 0.5844], ["Ga", 0.1679, 0.6686, 0.5425], ["Ga", 0.3333, 0.0002, 0.5424], ["Ga", 0.1673, 0.1675, 0.5425], ["Ga", 0.3337, 0.5, 0.543], ["Ga", 0.5003, 0.8327, 0.5422], ["Ga", 0.5016, 0.3339, 0.5426], ["Ga", 0.6667, 0.6657, 0.5423], ["Ga", 0.8354, 0.0017, 0.5421], ["Ga", 0.6662, 0.1673, 0.5425], ["Ga", 0.8331, 0.5001, 0.5424], ["Ga", 0.0005, 0.8348, 0.5429], ["Ga", 0.9996, 0.3333, 0.5426], ["N", 0.0, 0.5, 0.5288], ["N", 0.1667, 0.8333, 0.5288], ["N", 0.0, 0.0, 0.5288], ["N", 0.1667, 0.3333, 0.5288], ["N", 0.3333, 0.6667, 0.5288], ["N", 0.3333, 0.1667, 0.5288], ["N", 0.5, 0.5, 0.5288], ["N", 0.6667, 0.8333, 0.5288], ["N", 0.5, 0.0, 0.5288], ["N", 0.6667, 0.3333, 0.5288], ["N", 0.8333, 0.6667, 0.5288], ["N", 0.8333, 0.1667, 0.5288], ["Ga", 0.0, 0.5, 0.4871], ["Ga", 0.1667, 0.8333, 0.4871], ["Ga", 0.0, 0.0, 0.4871], ["Ga", 0.1667, 0.3333, 0.4871], ["Ga", 0.3333, 0.6667, 0.4871], ["Ga", 0.3333, 0.1667, 0.4871], ["Ga", 0.5, 0.5, 0.4871], ["Ga", 0.6667, 0.8333, 0.4871], ["Ga", 0.5, 0.0, 0.4871], ["Ga", 0.6667, 0.3333, 0.4871], ["Ga", 0.8333, 0.6667, 0.4871], ["Ga", 0.8333, 0.1667, 0.4871], ["N", 0.1667, 0.6667, 0.4734], ["N", 0.3333, 1.0, 0.4734], ["N", 0.1667, 0.1667, 0.4734], ["N", 0.3333, 0.5, 0.4734], ["N", 0.5, 0.8333, 0.4734], ["N", 0.5, 0.3333, 0.4734], ["N", 0.6667, 0.6667, 0.4734], ["N", 0.8333, 1.0, 0.4734], ["N", 0.6667, 0.1667, 0.4734], ["N", 0.8333, 0.5, 0.4734], ["N", 0.0, 0.8333, 0.4734], ["N", 1.0, 0.3333, 0.4734], ["Ga", 0.1667, 0.6667, 0.4317], ["Ga", 0.3333, 1.0, 0.4317], ["Ga", 0.1667, 0.1667, 0.4317], ["Ga", 0.3333, 0.5, 0.4317], ["Ga", 0.5, 0.8333, 0.4317], ["Ga", 0.5, 0.3333, 0.4317], ["Ga", 0.6667, 0.6667, 0.4317], ["Ga", 0.8333, 1.0, 0.4317], ["Ga", 0.6667, 0.1667, 0.4317], ["Ga", 0.8333, 0.5, 0.4317], ["Ga", 0.0, 0.8333, 0.4317], ["Ga", 1.0, 0.3333, 0.4317], ["N", 0.0, 0.5, 0.4181], ["N", 0.1667, 0.8333, 0.4181], ["N", 0.0, 0.0, 0.4181], ["N", 0.1667, 0.3333, 0.4181], ["N", 0.3333, 0.6667, 0.4181], ["N", 0.3333, 0.1667, 0.4181], ["N", 0.5, 0.5, 0.4181], ["N", 0.6667, 0.8333, 0.4181], ["N", 0.5, 0.0, 0.4181], ["N", 0.6667, 0.3333, 0.4181], ["N", 0.8333, 0.6667, 0.4181], ["N", 0.8333, 0.1667, 0.4181], ["Ga", 0.0, 0.5, 0.3764], ["Ga", 0.1667, 0.8333, 0.3764], ["Ga", 0.0, 0.0, 0.3764], ["Ga", 0.1667, 0.3333, 0.3764], ["Ga", 0.3333, 0.6667, 0.3764], ["Ga", 0.3333, 0.1667, 0.3764], ["Ga", 0.5, 0.5, 0.3764], ["Ga", 0.6667, 0.8333, 0.3764], ["Ga", 0.5, 0.0, 0.3764], ["Ga", 0.6667, 0.3333, 0.3764], ["Ga", 0.8333, 0.6667, 0.3764], ["Ga", 0.8333, 0.1667, 0.3764], ["N", 0.1667, 0.6667, 0.3628], ["N", 0.3333, 1.0, 0.3628], ["N", 0.1667, 0.1667, 0.3628], ["N", 0.3333, 0.5, 0.3628], ["N", 0.5, 0.8333, 0.3628], ["N", 0.5, 0.3333, 0.3628], ["N", 0.6667, 0.6667, 0.3628], ["N", 0.8333, 1.0, 0.3628], ["N", 0.6667, 0.1667, 0.3628], ["N", 0.8333, 0.5, 0.3628], ["N", 0.0, 0.8333, 0.3628], ["N", 1.0, 0.3333, 0.3628], ["H", 0.3333, 1.0, 0.3411], ["H", 0.1667, 0.1667, 0.3411], ["H", 0.3333, 0.5, 0.3411], ["H", 0.5, 0.8333, 0.3411], ["H", 0.6667, 0.6667, 0.3411], ["H", 0.6667, 0.1667, 0.3411], ["H", 0.8333, 0.5, 0.3411], ["H", 0.0, 0.8333, 0.3411], ["H", 1.0, 0.3333, 0.3411], ["Ga", 0.9943, 0.4941, 0.9998], ["Ga", 0.1636, 0.8321, 0.0067], ["Ga", 0.9961, 0.0026, 0.0024], ["Ga", 0.1641, 0.334, 0.0029], ["Ga", 0.3337, 0.6694, 0.9995], ["Ga", 0.327, 0.1677, 0.9977], ["Ga", 0.5001, 0.4967, 0.998], ["Ga", 0.6648, 0.834, 0.001], ["Ga", 0.4996, 0.9991, 0.0023], ["Ga", 0.6648, 0.3318, 0.9992], ["Ga", 0.8328, 0.6644, 1.0], ["Ga", 0.8291, 0.1658, 0.9981], ["N", 0.1622, 0.6631, 0.0131], ["N", 0.3295, 0.0016, 0.013], ["N", 0.1661, 0.1675, 0.0147], ["N", 0.3362, 0.503, 0.0126], ["N", 0.4975, 0.8314, 0.0153], ["N", 0.496, 0.3286, 0.0127], ["N", 0.6662, 0.6652, 0.0125], ["N", 0.8289, 0.001, 0.0141], ["N", 0.6658, 0.1684, 0.0144], ["N", 0.8303, 0.4975, 0.0138], ["N", 0.9968, 0.8329, 0.0141], ["N", 0.9949, 0.3314, 0.0147], ["Ga", 0.1662, 0.6642, 0.0558], ["Ga", 0.3346, 0.0025, 0.0557], ["Ga", 0.1676, 0.167, 0.0558], ["Ga", 0.3349, 0.501, 0.0549], ["Ga", 0.4999, 0.833, 0.0559], ["Ga", 0.4998, 0.3326, 0.0545], ["Ga", 0.6662, 0.666, 0.0547], ["Ga", 0.8321, 0.001, 0.0555], ["Ga", 0.668, 0.168, 0.0553], ["Ga", 0.8326, 0.4989, 0.0552], ["Ga", 0.998, 0.8329, 0.0563], ["Ga", 0.9983, 0.3324, 0.0556], ["N", 0.0, 0.5, 0.069], ["N", 0.1667, 0.8333, 0.069], ["N", 0.0, 0.0, 0.069], ["N", 0.1667, 0.3333, 0.069], ["N", 0.3333, 0.6667, 0.069], ["N", 0.3333, 0.1667, 0.069], ["N", 0.5, 0.5, 0.069], ["N", 0.6667, 0.8333, 0.069], ["N", 0.5, 0.0, 0.069], ["N", 0.6667, 0.3333, 0.069], ["N", 0.8333, 0.6667, 0.069], ["N", 0.8333, 0.1667, 0.069], ["Ga", 0.0, 0.5, 0.1107], ["Ga", 0.1667, 0.8333, 0.1107], ["Ga", 0.0, 0.0, 0.1107], ["Ga", 0.1667, 0.3333, 0.1107], ["Ga", 0.3333, 0.6667, 0.1107], ["Ga", 0.3333, 0.1667, 0.1107], ["Ga", 0.5, 0.5, 0.1107], ["Ga", 0.6667, 0.8333, 0.1107], ["Ga", 0.5, 0.0, 0.1107], ["Ga", 0.6667, 0.3333, 0.1107], ["Ga", 0.8333, 0.6667, 0.1107], ["Ga", 0.8333, 0.1667, 0.1107], ["N", 0.1667, 0.6667, 0.1243], ["N", 0.3333, 1.0, 0.1243], ["N", 0.1667, 0.1667, 0.1243], ["N", 0.3333, 0.5, 0.1243], ["N", 0.5, 0.8333, 0.1243], ["N", 0.5, 0.3333, 0.1243], ["N", 0.6667, 0.6667, 0.1243], ["N", 0.8333, 1.0, 0.1243], ["N", 0.6667, 0.1667, 0.1243], ["N", 0.8333, 0.5, 0.1243], ["N", 0.0, 0.8333, 0.1243], ["N", 1.0, 0.3333, 0.1243], ["Ga", 0.1667, 0.6667, 0.166], ["Ga", 0.3333, 1.0, 0.166], ["Ga", 0.1667, 0.1667, 0.166], ["Ga", 0.3333, 0.5, 0.166], ["Ga", 0.5, 0.8333, 0.166], ["Ga", 0.5, 0.3333, 0.166], ["Ga", 0.6667, 0.6667, 0.166], ["Ga", 0.8333, 1.0, 0.166], ["Ga", 0.6667, 0.1667, 0.166], ["Ga", 0.8333, 0.5, 0.166], ["Ga", 0.0, 0.8333, 0.166], ["Ga", 1.0, 0.3333, 0.166], ["N", 0.0, 0.5, 0.1796], ["N", 0.1667, 0.8333, 0.1796], ["N", 0.0, 0.0, 0.1796], ["N", 0.1667, 0.3333, 0.1796], ["N", 0.3333, 0.6667, 0.1796], ["N", 0.3333, 0.1667, 0.1796], ["N", 0.5, 0.5, 0.1796], ["N", 0.6667, 0.8333, 0.1796], ["N", 0.5, 0.0, 0.1796], ["N", 0.6667, 0.3333, 0.1796], ["N", 0.8333, 0.6667, 0.1796], ["N", 0.8333, 0.1667, 0.1796], ["Ga", 0.0, 0.5, 0.2213], ["Ga", 0.1667, 0.8333, 0.2213], ["Ga", 0.0, 0.0, 0.2213], ["Ga", 0.1667, 0.3333, 0.2213], ["Ga", 0.3333, 0.6667, 0.2213], ["Ga", 0.3333, 0.1667, 0.2213], ["Ga", 0.5, 0.5, 0.2213], ["Ga", 0.6667, 0.8333, 0.2213], ["Ga", 0.5, 0.0, 0.2213], ["Ga", 0.6667, 0.3333, 0.2213], ["Ga", 0.8333, 0.6667, 0.2213], ["Ga", 0.8333, 0.1667, 0.2213], ["N", 0.1667, 0.6667, 0.235], ["N", 0.3333, 1.0, 0.235], ["N", 0.1667, 0.1667, 0.235], ["N", 0.3333, 0.5, 0.235], ["N", 0.5, 0.8333, 0.235], ["N", 0.5, 0.3333, 0.235], ["N", 0.6667, 0.6667, 0.235], ["N", 0.8333, 1.0, 0.235], ["N", 0.6667, 0.1667, 0.235], ["N", 0.8333, 0.5, 0.235], ["N", 0.0, 0.8333, 0.235], ["N", 1.0, 0.3333, 0.235], ["H", 0.3333, 1.0, 0.2567], ["H", 0.1667, 0.1667, 0.2567], ["H", 0.3333, 0.5, 0.2567], ["H", 0.5, 0.8333, 0.2567], ["H", 0.6667, 0.6667, 0.2567], ["H", 0.6667, 0.1667, 0.2567], ["H", 0.8333, 0.5, 0.2567], ["H", 0.0, 0.8333, 0.2567], ["H", 1.0, 0.3333, 0.2567], ["O", 0.7848, 0.1384, 0.6356], ["O", 0.3122, 0.6482, 0.6387], ["O", 0.4373, 0.1844, 0.862], ["Ta", 0.2818, 0.7357, 0.8384], ["N", 0.226, 0.5529, 0.816], ["O", 0.8709, 0.3547, 0.9112], ["O", 0.9419, 0.4043, 0.678], ["O", 0.3446, 0.7109, 0.9613], ["Ta", 0.2605, 0.1424, 0.8014], ["O", 0.1411, 0.9555, 0.8155], ["Ti", 0.3235, 0.2522, 0.8707], ["N", 0.5136, 0.0024, 0.9631], ["Ta", 0.5078, 0.8291, 0.9404], ["O", 0.7033, 0.4944, 0.9154], ["Ta", 0.5523, 0.3645, 0.6596], ["O", 0.2001, 0.1963, 0.8368], ["Ta", 0.4853, 0.0495, 0.8806], ["O", 0.3021, 0.4226, 0.8592], ["O", 0.016, 0.2969, 0.8592], ["Ti", 0.1074, 0.8203, 0.8926], ["O", 0.497, 0.5787, 0.7072], ["N", 0.6617, 0.1828, 0.8017], ["O", 0.5314, 0.2005, 0.9139], ["O", 0.6447, 0.1492, 0.6922], ["N", 0.7031, 0.3587, 0.641], ["O", 0.8689, 0.6513, 0.9621], ["Ta", 0.304, 0.5154, 0.7166], ["O", 0.1928, 0.7181, 0.7443], ["N", 0.8555, 0.4253, 0.8413], ["N", 0.4453, 0.9342, 0.8429], ["O", 0.3253, 0.6614, 0.8703], ["O", 0.0405, 0.806, 0.7664], ["Ti", 0.1934, 0.5968, 0.777], ["Ta", 0.335, 0.5279, 0.8951], ["Ta", 0.7677, 0.922, 0.6674], ["O", 0.0091, 0.5519, 0.7844], ["O", 0.9933, 0.8588, 0.8702], ["O", 0.4804, 0.6794, 0.9145], ["Ta", 0.8496, 0.3642, 0.804], ["O", 0.8618, 0.6618, 0.6362], ["Ti", 0.0794, 0.1868, 0.6689], ["O", 0.5324, 0.2232, 0.741], ["O", 0.0239, 0.5403, 0.6357], ["O", 0.5132, 0.4675, 0.9596], ["Ta", 0.8741, 0.5505, 0.6631], ["Ti", 0.1947, 0.7728, 0.707], ["O", 0.2139, 0.1327, 0.8955], ["Ta", 0.8625, 0.3137, 0.8705], ["O", 0.7422, 0.848, 0.6312], ["Ti", 0.4211, 0.825, 0.6624], ["O", 0.4743, 0.9442, 0.634], ["N", 0.8942, 0.1178, 0.6828], ["Ta", 0.1481, 0.5012, 0.6621], ["Ta", 0.694, 0.6536, 0.7118], ["O", 0.3039, 0.918, 0.8928], ["N", 0.1211, 0.7341, 0.8511], ["Ta", 0.4727, 0.0934, 0.7106], ["O", 0.5126, 0.9602, 0.735], ["Ta", 0.8706, 0.5313, 0.9352], ["Ti", 0.0137, 0.8049, 0.835], ["O", 0.9836, 0.4779, 0.9598], ["Ti", 0.1766, 0.2824, 0.7569], ["O", 0.1642, 0.1047, 0.6868], ["Ti", 0.8822, 0.6347, 0.7762], ["Ta", 0.6407, 0.141, 0.9391], ["N", 0.3784, 0.0575, 0.7876], ["N", 0.5854, 0.8598, 0.6786], ["O", 0.2723, 0.9634, 0.7295], ["O", 0.1505, 0.4413, 0.7491], ["O", 0.1399, 0.3347, 0.9647], ["O", 0.2905, 0.7899, 0.7939], ["N", 0.8257, 0.1849, 0.9577], ["O", 0.0013, 0.0107, 0.9643], ["O", 0.8169, 0.8048, 0.6887], ["Ta", 0.1536, 0.3595, 0.8275], ["O", 0.0218, 0.6826, 0.6893], ["O", 0.8649, 0.6953, 0.8106], ["O", 0.7772, 0.6302, 0.7437], ["O", 0.3861, 0.6543, 0.7539], ["O", 0.9859, 0.2986, 0.8034], ["O", 0.0244, 0.1695, 0.9196], ["O", 0.6482, 0.8335, 0.9619], ["O", 0.0974, 0.9056, 0.9259], ["O", 0.4506, 0.31, 0.8021], ["O", 0.3262, 0.3615, 0.7373], ["O", 0.4137, 0.3964, 0.903], ["O", 0.4473, 0.2207, 0.688], ["O", 0.3461, 0.9223, 0.6847], ["Ta", 0.5476, 0.8317, 0.7524], ["Ti", 0.2242, 0.8874, 0.7654], ["N", 0.262, 0.6501, 0.6931], ["O", 0.5834, 0.896, 0.7896], ["O", 0.0056, 0.6451, 0.9091], ["O", 0.1356, 0.3508, 0.6374], ["O", 0.3661, 0.1852, 0.6363], ["Ti", 0.8026, 0.2164, 0.67], ["Ta", 0.1316, 0.0837, 0.9351], ["Ta", 0.5665, 0.2662, 0.7803], ["O", 0.6849, 0.8065, 0.7369], ["O", 0.1691, 0.4606, 0.9134], ["O", 0.1703, 0.8734, 0.6373], ["O", 0.5063, 0.476, 0.6374], ["N", 0.1861, 0.3823, 0.6893], ["N", 0.7455, 0.4349, 0.7811], ["Ta", 0.0048, 0.3078, 0.9385], ["O", 0.6929, 0.1577, 0.8669], ["N", 0.6995, 0.5093, 0.6856], ["O", 0.2981, 0.1699, 0.9579], ["O", 0.2395, 0.3306, 0.7931], ["Ti", 0.5352, 0.3759, 0.9307], ["Ti", 0.2033, 0.0359, 0.6534], ["Ti", 0.5012, 0.997, 0.8058], ["N", 0.5788, 0.9873, 0.9106], ["N", 0.0578, 0.0611, 0.6381], ["O", 0.6713, 0.3327, 0.9585], ["O", 0.1589, 0.1073, 0.767]]}, "structure_after_r2scan": {"lattice_angstrom": [[9.567, 5.524, 0.0], [-9.567, 5.524, 0.0], [0.0, 0.0, 46.939]], "sites_fractional": [["Ga", 0.0036, 0.5056, 0.5963], ["Ga", 0.1686, 0.839, 0.5986], ["Ga", 0.0065, 0.008, 0.5989], ["Ga", 0.1653, 0.334, 0.5979], ["Ga", 0.3337, 0.6663, 0.5981], ["Ga", 0.3412, 0.1726, 0.5961], ["Ga", 0.5024, 0.4991, 0.5985], ["Ga", 0.6755, 0.8371, 0.5958], ["Ga", 0.4999, 0.9965, 0.5976], ["Ga", 0.674, 0.3361, 0.5992], ["Ga", 0.8379, 0.6701, 0.5977], ["Ga", 0.8321, 0.1685, 0.5965], ["N", 0.1715, 0.6733, 0.5842], ["N", 0.3365, 0.0021, 0.5837], ["N", 0.174, 0.1742, 0.5835], ["N", 0.3351, 0.5003, 0.5851], ["N", 0.5032, 0.8296, 0.5841], ["N", 0.5087, 0.3378, 0.5838], ["N", 0.6687, 0.6651, 0.5844], ["N", 0.8408, 0.0072, 0.5833], ["N", 0.6636, 0.1662, 0.584], ["N", 0.8363, 0.5025, 0.5837], ["N", 0.0016, 0.8383, 0.5844], ["N", 0.0004, 0.3365, 0.5838], ["Ga", 0.1677, 0.6683, 0.5426], ["Ga", 0.3337, 0.0, 0.5425], ["Ga", 0.1674, 0.1677, 0.5424], ["Ga", 0.3337, 0.4998, 0.543], ["Ga", 0.5002, 0.8326, 0.5425], ["Ga", 0.5017, 0.3341, 0.5426], ["Ga", 0.6668, 0.6657, 0.5427], ["Ga", 0.8353, 0.0015, 0.5422], ["Ga", 0.6656, 0.1669, 0.5426], ["Ga", 0.833, 0.4999, 0.5425], ["Ga", 0.0003, 0.8344, 0.5429], ["Ga", 0.0001, 0.3336, 0.5423], ["N", 0.0, 0.5, 0.5288], ["N", 0.1667, 0.8333, 0.5288], ["N", 0.0, 0.0, 0.5288], ["N", 0.1667, 0.3333, 0.5288], ["N", 0.3333, 0.6667, 0.5288], ["N", 0.3333, 0.1667, 0.5288], ["N", 0.5, 0.5, 0.5288], ["N", 0.6667, 0.8333, 0.5288], ["N", 0.5, 0.0, 0.5288], ["N", 0.6667, 0.3333, 0.5288], ["N", 0.8333, 0.6667, 0.5288], ["N", 0.8333, 0.1667, 0.5288], ["Ga", 0.0, 0.5, 0.4871], ["Ga", 0.1667, 0.8333, 0.4871], ["Ga", 0.0, 0.0, 0.4871], ["Ga", 0.1667, 0.3333, 0.4871], ["Ga", 0.3333, 0.6667, 0.4871], ["Ga", 0.3333, 0.1667, 0.4871], ["Ga", 0.5, 0.5, 0.4871], ["Ga", 0.6667, 0.8333, 0.4871], ["Ga", 0.5, 0.0, 0.4871], ["Ga", 0.6667, 0.3333, 0.4871], ["Ga", 0.8333, 0.6667, 0.4871], ["Ga", 0.8333, 0.1667, 0.4871], ["N", 0.1667, 0.6667, 0.4734], ["N", 0.3333, 1.0, 0.4734], ["N", 0.1667, 0.1667, 0.4734], ["N", 0.3333, 0.5, 0.4734], ["N", 0.5, 0.8333, 0.4734], ["N", 0.5, 0.3333, 0.4734], ["N", 0.6667, 0.6667, 0.4734], ["N", 0.8333, 1.0, 0.4734], ["N", 0.6667, 0.1667, 0.4734], ["N", 0.8333, 0.5, 0.4734], ["N", 0.0, 0.8333, 0.4734], ["N", 1.0, 0.3333, 0.4734], ["Ga", 0.1667, 0.6667, 0.4317], ["Ga", 0.3333, 1.0, 0.4317], ["Ga", 0.1667, 0.1667, 0.4317], ["Ga", 0.3333, 0.5, 0.4317], ["Ga", 0.5, 0.8333, 0.4317], ["Ga", 0.5, 0.3333, 0.4317], ["Ga", 0.6667, 0.6667, 0.4317], ["Ga", 0.8333, 1.0, 0.4317], ["Ga", 0.6667, 0.1667, 0.4317], ["Ga", 0.8333, 0.5, 0.4317], ["Ga", 0.0, 0.8333, 0.4317], ["Ga", 1.0, 0.3333, 0.4317], ["N", 0.0, 0.5, 0.4181], ["N", 0.1667, 0.8333, 0.4181], ["N", 0.0, 0.0, 0.4181], ["N", 0.1667, 0.3333, 0.4181], ["N", 0.3333, 0.6667, 0.4181], ["N", 0.3333, 0.1667, 0.4181], ["N", 0.5, 0.5, 0.4181], ["N", 0.6667, 0.8333, 0.4181], ["N", 0.5, 0.0, 0.4181], ["N", 0.6667, 0.3333, 0.4181], ["N", 0.8333, 0.6667, 0.4181], ["N", 0.8333, 0.1667, 0.4181], ["Ga", 0.0, 0.5, 0.3764], ["Ga", 0.1667, 0.8333, 0.3764], ["Ga", 0.0, 0.0, 0.3764], ["Ga", 0.1667, 0.3333, 0.3764], ["Ga", 0.3333, 0.6667, 0.3764], ["Ga", 0.3333, 0.1667, 0.3764], ["Ga", 0.5, 0.5, 0.3764], ["Ga", 0.6667, 0.8333, 0.3764], ["Ga", 0.5, 0.0, 0.3764], ["Ga", 0.6667, 0.3333, 0.3764], ["Ga", 0.8333, 0.6667, 0.3764], ["Ga", 0.8333, 0.1667, 0.3764], ["N", 0.1667, 0.6667, 0.3628], ["N", 0.3333, 1.0, 0.3628], ["N", 0.1667, 0.1667, 0.3628], ["N", 0.3333, 0.5, 0.3628], ["N", 0.5, 0.8333, 0.3628], ["N", 0.5, 0.3333, 0.3628], ["N", 0.6667, 0.6667, 0.3628], ["N", 0.8333, 1.0, 0.3628], ["N", 0.6667, 0.1667, 0.3628], ["N", 0.8333, 0.5, 0.3628], ["N", 0.0, 0.8333, 0.3628], ["N", 1.0, 0.3333, 0.3628], ["H", 0.3333, 1.0, 0.3411], ["H", 0.1667, 0.1667, 0.3411], ["H", 0.3333, 0.5, 0.3411], ["H", 0.5, 0.8333, 0.3411], ["H", 0.6667, 0.6667, 0.3411], ["H", 0.6667, 0.1667, 0.3411], ["H", 0.8333, 0.5, 0.3411], ["H", 0.0, 0.8333, 0.3411], ["H", 1.0, 0.3333, 0.3411], ["Ga", 0.9939, 0.4919, 0.9996], ["Ga", 0.1635, 0.8305, 0.006], ["Ga", 0.9951, 0.0002, 0.0023], ["Ga", 0.1633, 0.332, 0.0025], ["Ga", 0.3328, 0.6687, 0.9993], ["Ga", 0.3251, 0.1648, 0.9978], ["Ga", 0.4994, 0.4939, 0.9971], ["Ga", 0.6638, 0.8319, 0.0005], ["Ga", 0.4994, 0.9981, 0.002], ["Ga", 0.6645, 0.3304, 0.9989], ["Ga", 0.8332, 0.663, 0.9997], ["Ga", 0.8282, 0.1638, 0.9981], ["N", 0.1614, 0.6615, 0.0132], ["N", 0.3292, 0.9999, 0.0132], ["N", 0.1648, 0.1657, 0.0148], ["N", 0.3356, 0.5014, 0.0121], ["N", 0.4973, 0.8303, 0.0152], ["N", 0.4954, 0.3266, 0.0125], ["N", 0.6656, 0.663, 0.0121], ["N", 0.8277, 0.9987, 0.0141], ["N", 0.6655, 0.1675, 0.0143], ["N", 0.8301, 0.4959, 0.0137], ["N", 0.9967, 0.831, 0.0142], ["N", 0.9949, 0.3297, 0.0146], ["Ga", 0.166, 0.6641, 0.0556], ["Ga", 0.3344, 0.0022, 0.0556], ["Ga", 0.1673, 0.1669, 0.0557], ["Ga", 0.3349, 0.5007, 0.0545], ["Ga", 0.5, 0.8329, 0.0558], ["Ga", 0.4997, 0.3324, 0.0543], ["Ga", 0.666, 0.6658, 0.0544], ["Ga", 0.8317, 0.0006, 0.0553], ["Ga", 0.6679, 0.168, 0.0552], ["Ga", 0.8325, 0.4987, 0.055], ["Ga", 0.998, 0.8327, 0.0561], ["Ga", 0.9983, 0.3322, 0.0554], ["N", 0.0, 0.5, 0.069], ["N", 0.1667, 0.8333, 0.069], ["N", 0.0, 0.0, 0.069], ["N", 0.1667, 0.3333, 0.069], ["N", 0.3333, 0.6667, 0.069], ["N", 0.3333, 0.1667, 0.069], ["N", 0.5, 0.5, 0.069], ["N", 0.6667, 0.8333, 0.069], ["N", 0.5, 0.0, 0.069], ["N", 0.6667, 0.3333, 0.069], ["N", 0.8333, 0.6667, 0.069], ["N", 0.8333, 0.1667, 0.069], ["Ga", 0.0, 0.5, 0.1107], ["Ga", 0.1667, 0.8333, 0.1107], ["Ga", 0.0, 0.0, 0.1107], ["Ga", 0.1667, 0.3333, 0.1107], ["Ga", 0.3333, 0.6667, 0.1107], ["Ga", 0.3333, 0.1667, 0.1107], ["Ga", 0.5, 0.5, 0.1107], ["Ga", 0.6667, 0.8333, 0.1107], ["Ga", 0.5, 0.0, 0.1107], ["Ga", 0.6667, 0.3333, 0.1107], ["Ga", 0.8333, 0.6667, 0.1107], ["Ga", 0.8333, 0.1667, 0.1107], ["N", 0.1667, 0.6667, 0.1243], ["N", 0.3333, 1.0, 0.1243], ["N", 0.1667, 0.1667, 0.1243], ["N", 0.3333, 0.5, 0.1243], ["N", 0.5, 0.8333, 0.1243], ["N", 0.5, 0.3333, 0.1243], ["N", 0.6667, 0.6667, 0.1243], ["N", 0.8333, 1.0, 0.1243], ["N", 0.6667, 0.1667, 0.1243], ["N", 0.8333, 0.5, 0.1243], ["N", 0.0, 0.8333, 0.1243], ["N", 1.0, 0.3333, 0.1243], ["Ga", 0.1667, 0.6667, 0.166], ["Ga", 0.3333, 1.0, 0.166], ["Ga", 0.1667, 0.1667, 0.166], ["Ga", 0.3333, 0.5, 0.166], ["Ga", 0.5, 0.8333, 0.166], ["Ga", 0.5, 0.3333, 0.166], ["Ga", 0.6667, 0.6667, 0.166], ["Ga", 0.8333, 1.0, 0.166], ["Ga", 0.6667, 0.1667, 0.166], ["Ga", 0.8333, 0.5, 0.166], ["Ga", 0.0, 0.8333, 0.166], ["Ga", 1.0, 0.3333, 0.166], ["N", 0.0, 0.5, 0.1796], ["N", 0.1667, 0.8333, 0.1796], ["N", 0.0, 0.0, 0.1796], ["N", 0.1667, 0.3333, 0.1796], ["N", 0.3333, 0.6667, 0.1796], ["N", 0.3333, 0.1667, 0.1796], ["N", 0.5, 0.5, 0.1796], ["N", 0.6667, 0.8333, 0.1796], ["N", 0.5, 0.0, 0.1796], ["N", 0.6667, 0.3333, 0.1796], ["N", 0.8333, 0.6667, 0.1796], ["N", 0.8333, 0.1667, 0.1796], ["Ga", 0.0, 0.5, 0.2213], ["Ga", 0.1667, 0.8333, 0.2213], ["Ga", 0.0, 0.0, 0.2213], ["Ga", 0.1667, 0.3333, 0.2213], ["Ga", 0.3333, 0.6667, 0.2213], ["Ga", 0.3333, 0.1667, 0.2213], ["Ga", 0.5, 0.5, 0.2213], ["Ga", 0.6667, 0.8333, 0.2213], ["Ga", 0.5, 0.0, 0.2213], ["Ga", 0.6667, 0.3333, 0.2213], ["Ga", 0.8333, 0.6667, 0.2213], ["Ga", 0.8333, 0.1667, 0.2213], ["N", 0.1667, 0.6667, 0.235], ["N", 0.3333, 1.0, 0.235], ["N", 0.1667, 0.1667, 0.235], ["N", 0.3333, 0.5, 0.235], ["N", 0.5, 0.8333, 0.235], ["N", 0.5, 0.3333, 0.235], ["N", 0.6667, 0.6667, 0.235], ["N", 0.8333, 1.0, 0.235], ["N", 0.6667, 0.1667, 0.235], ["N", 0.8333, 0.5, 0.235], ["N", 0.0, 0.8333, 0.235], ["N", 1.0, 0.3333, 0.235], ["H", 0.3333, 1.0, 0.2567], ["H", 0.1667, 0.1667, 0.2567], ["H", 0.3333, 0.5, 0.2567], ["H", 0.5, 0.8333, 0.2567], ["H", 0.6667, 0.6667, 0.2567], ["H", 0.6667, 0.1667, 0.2567], ["H", 0.8333, 0.5, 0.2567], ["H", 0.0, 0.8333, 0.2567], ["H", 1.0, 0.3333, 0.2567], ["O", 0.8017, 0.1685, 0.6347], ["O", 0.3047, 0.6409, 0.6385], ["O", 0.4291, 0.1717, 0.8619], ["Ta", 0.271, 0.7208, 0.838], ["N", 0.2117, 0.5358, 0.8165], ["O", 0.8633, 0.3418, 0.9112], ["O", 0.932, 0.3922, 0.6787], ["O", 0.3368, 0.7098, 0.9614], ["Ta", 0.2509, 0.1261, 0.8023], ["O", 0.1345, 0.9411, 0.8172], ["Ti", 0.3175, 0.2438, 0.871], ["N", 0.5099, 0.9994, 0.9629], ["Ta", 0.5012, 0.8246, 0.9402], ["O", 0.704, 0.4913, 0.9145], ["Ta", 0.5423, 0.3555, 0.6597], ["O", 0.1924, 0.1824, 0.8377], ["Ta", 0.4764, 0.0372, 0.8792], ["O", 0.2906, 0.4093, 0.8593], ["O", 0.0012, 0.2707, 0.8587], ["Ti", 0.1012, 0.8061, 0.8931], ["O", 0.48, 0.5476, 0.7092], ["N", 0.6542, 0.1657, 0.8014], ["O", 0.5281, 0.1985, 0.9142], ["O", 0.6337, 0.1299, 0.6921], ["N", 0.6938, 0.3561, 0.6406], ["O", 0.8675, 0.645, 0.962], ["Ta", 0.2876, 0.492, 0.7175], ["O", 0.1823, 0.7014, 0.7448], ["N", 0.8499, 0.4089, 0.8413], ["N", 0.4348, 0.9208, 0.8429], ["O", 0.32, 0.6505, 0.8698], ["O", 0.0313, 0.7897, 0.7676], ["Ti", 0.1813, 0.5785, 0.7772], ["Ta", 0.3301, 0.5196, 0.8949], ["Ta", 0.7559, 0.8962, 0.6703], ["O", 0.9965, 0.5333, 0.7842], ["O", 0.9858, 0.8434, 0.8713], ["O", 0.4709, 0.6719, 0.9151], ["Ta", 0.8417, 0.3457, 0.804], ["O", 0.8593, 0.6559, 0.6367], ["Ti", 0.0706, 0.1745, 0.6688], ["O", 0.5253, 0.2081, 0.741], ["O", 0.0138, 0.5254, 0.6358], ["O", 0.5089, 0.4591, 0.9591], ["Ta", 0.8628, 0.5366, 0.6631], ["Ti", 0.1878, 0.755, 0.7069], ["O", 0.2102, 0.13, 0.8967], ["Ta", 0.8536, 0.2964, 0.8704], ["O", 0.7373, 0.8508, 0.6324], ["Ti", 0.4169, 0.8126, 0.6621], ["O", 0.4825, 0.9407, 0.6349], ["N", 0.8805, 0.0946, 0.6824], ["Ta", 0.139, 0.49, 0.6621], ["Ta", 0.6793, 0.631, 0.7135], ["O", 0.2988, 0.9059, 0.8931], ["N", 0.1105, 0.7171, 0.8516], ["Ta", 0.4627, 0.0766, 0.7105], ["O", 0.5, 0.9404, 0.7354], ["Ta", 0.8659, 0.5207, 0.9358], ["Ti", 0.004, 0.7895, 0.836], ["O", 0.982, 0.4695, 0.96], ["Ti", 0.1537, 0.2615, 0.7592], ["O", 0.1559, 0.0945, 0.6866], ["Ti", 0.8728, 0.6182, 0.7774], ["Ta", 0.6369, 0.1364, 0.9387], ["N", 0.3702, 0.0418, 0.7878], ["N", 0.5725, 0.8332, 0.6806], ["O", 0.2615, 0.9472, 0.7294], ["O", 0.1355, 0.4239, 0.7495], ["O", 0.1345, 0.3208, 0.9642], ["O", 0.2795, 0.7717, 0.7945], ["N", 0.8203, 0.1776, 0.9579], ["O", 0.9894, 0.9962, 0.9643], ["O", 0.8089, 0.7807, 0.6907], ["Ta", 0.1428, 0.342, 0.8278], ["O", 0.0182, 0.6673, 0.6888], ["O", 0.8556, 0.6801, 0.8116], ["O", 0.7651, 0.6077, 0.7448], ["O", 0.3717, 0.6339, 0.7543], ["O", 0.9797, 0.2798, 0.8016], ["O", 0.0113, 0.1541, 0.9196], ["O", 0.6418, 0.8285, 0.9615], ["O", 0.0944, 0.896, 0.9262], ["O", 0.4415, 0.2936, 0.802], ["O", 0.295, 0.328, 0.7372], ["O", 0.4165, 0.3939, 0.9016], ["O", 0.4376, 0.2009, 0.6872], ["O", 0.3403, 0.9035, 0.685], ["Ta", 0.5338, 0.8114, 0.7529], ["Ti", 0.2147, 0.8696, 0.7654], ["N", 0.2546, 0.6312, 0.6936], ["O", 0.569, 0.8747, 0.7901], ["O", 0.0031, 0.6321, 0.9098], ["O", 0.1367, 0.3451, 0.6373], ["O", 0.365, 0.1814, 0.6357], ["Ti", 0.7982, 0.2039, 0.6711], ["Ta", 0.1228, 0.071, 0.9356], ["Ta", 0.5575, 0.2504, 0.7803], ["O", 0.6715, 0.7853, 0.7378], ["O", 0.1621, 0.4476, 0.9127], ["O", 0.1754, 0.8709, 0.6371], ["O", 0.4997, 0.4707, 0.6378], ["N", 0.1689, 0.3655, 0.6893], ["N", 0.7366, 0.4169, 0.7822], ["Ta", 0.9992, 0.2964, 0.9382], ["O", 0.6822, 0.1433, 0.866], ["N", 0.6908, 0.494, 0.6862], ["O", 0.2874, 0.1551, 0.9586], ["O", 0.2344, 0.3176, 0.794], ["Ti", 0.5361, 0.3727, 0.9294], ["Ti", 0.2035, 0.0314, 0.6533], ["Ti", 0.4936, 0.9822, 0.8055], ["N", 0.5738, 0.9822, 0.9107], ["N", 0.061, 0.0551, 0.6374], ["O", 0.6752, 0.3332, 0.9583], ["O", 0.1393, 0.088, 0.7696]]}, "definitions": "The barrier for holes is the channel's valence edge less the insulator's, and that for electrons is the insulator's conduction edge less the channel's. By our own rule, the glass's valence edge passes over one filled level for every 20 anions, which in oxides usually puts it 0.2 to 0.7 eV under the highest, and with nitrogen can put it further. Its conduction edge passes over up to as many empty levels that are spread over fewer than ten atoms.", "run_times": ["r²SCAN and HSE06 on the channel's crystal (4 atoms): 11 s on 16 vCPUs (Intel Xeon).", "melt, quench and vibrations of the glass with PET-MAD, 6 runs (102 atoms): 1,870 to 2,064 s each on 4 vCPUs (AMD EPYC).", "r²SCAN relaxation of the glass in the DFT code, 6 runs (102 atoms): 342 to 1,065 s each on 16 vCPUs (Intel Xeon).", "levels of the glass in the DFT code, once with HSE06 and twice with dielectric-dependent PBE0, 6 runs (102 atoms): 423 to 748 s each on 16 vCPUs (Intel Xeon).", "melt and quench of the insulator on the channel with PET-MAD, 10 runs (284 atoms): 1,243 to 2,596 s each on 16 vCPUs (AMD EPYC).", "r²SCAN relaxation of the stack in the DFT code, 10 runs (374 atoms): 586 to 868 s each on 16 vCPUs (Intel Xeon)."]}